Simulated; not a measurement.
{"formula": "PaCl4", "space_group": "I4_1/amd", "property": "refractive index and optical absorption", "method": {"name": "r²SCAN+rVV10 by independent particles, moved to HSE06's gap, without excitons, local fields, phonons or spin–orbit coupling", "program": "dft", "known_error": "We have no test on magnets, and in our tests on 54 other crystals with direct gaps over 1.2 eV, it missed the refractive index measured below the gap by 3% on average."}, "notes": ["Spin–orbit coupling, which is left out, splits a partly filled f shell, and may change the gap and this spectrum markedly.", "The onsets share the error of HSE06's gap. We have no test on such magnets, and in our tests on four magnetic dioxides of actinides HSE06 missed the measured gap by 0.3 eV on average.", "Coordinates of k are in the reciprocal axes of the conventional cell.", "The remaining notes are on the crystal's structure and ground state.", "Few compounds of Pa have been made, so a missing competing phase is likelier than usual.", "A partly filled 5f shell has several states in r²SCAN, and a calculation can end in one that is up to 0.1 eV per atom above the lowest, with another gap and another ranking of the magnetic orders.", "r²SCAN puts the filled 5f levels of protactinium too high and the empty ones too low, so the real gap may be much wider than r²SCAN's, as it was by 1.5 to 2 eV in our tests of three dioxides.", "With spin–orbit coupling a gap in r²SCAN+rVV10 is usually too narrow, so it needn't be nearer the real one than the gap without.", "r²SCAN+rVV10 can choose the wrong magnetic order, or give one to a crystal that really has none."], "caution": "The crystal's structure or ground state is in some doubt; see the notes after the results.", "structure": {"origin_choice": 2, "cell": {"a": 8.384, "c": 7.481}, "sites": [["Pa", "4a", 0, 0.75, 0.125], ["Cl", "16h", 0, 0.0619, 0.2009]], "relaxed_in": "r²SCAN+rVV10", "starting_structure": "a measured one from the Crystallography Open Database"}, "values": {"refractive_index_at_long_wavelengths": 1.89, "electronic_permittivity": 3.58, "refractive_index_at_589_nm": 1.93, "refractive_index_at_589_nm_by_polarisation": {"across c": 1.95, "along c": 1.89}, "birefringence_at_long_wavelengths": 0.05, "birefringence_at_589_nm": 0.057, "abbe_number": 34, "onset_of_direct_absorption_at_1_per_μm_eV": 3.41, "onset_above_band_gap_eV": 0.37, "onset_of_direct_absorption_at_10_per_μm_eV": 5.68, "direct_absorption_at_589_nm_per_μm": 0, "efficiency_of_an_ideal_solar_cell_0.5_μm_thick_by_direct_absorption_percent": 1.4}, "ground_state": {"method": "r²SCAN+rVV10", "program": "dft", "energy_above_hull_meV_per_atom": 0, "magnetic_order": "antiferromagnetic"}, "notes_on_the_results": {"notes": ["Every transition is moved up by 2.19 eV, which makes the least direct gap 3.06 eV, as in HSE06. The band gap in HSE06 is 3.04 eV, and without phonons nothing is absorbed between the two.", "The transition across r²SCAN+rVV10's least direct gap, at a point near k = (0, 0, 0.67), is forbidden or nearly so: its Kane energy 2|p|²/m is under 0.01 eV. No transition at that point up to 3.0 eV higher has a mean Kane energy of 1 eV.", "Direct absorption that is under 1 per μm, but can still matter in a thick piece, begins at the least direct gap of 3.06 eV.", "Some polarisation reaches 1 per μm at 3.40 eV, and at 3.97 eV all of them do, a spread of 0.57 eV. By axis, it is first reached at 3.40 eV across c and 3.97 eV along c. In between, the strongest absorption falls back to 0.05 per μm, at 3.50 eV.", "Up to 10 eV, the mean ε₂, smoothed, has peaks of 0.22 at 3.7 eV, 0.19 at 4.7 eV, 0.46 at 5.3 eV and 3.6 at 6.7 eV.", "Sunlight (AM1.5G) offers 1.6 mA/cm² above the band gap of 3.04 eV, of which a film 500 nm thick on a mirror, with no reflection at its front, absorbs 0.6. With only the radiative loss of a perfect absorber with that gap, a film's efficiency would be 1.4%. That is as uncertain as the absorption near the edge.", "The shift exceeds the gap that it corrects, so the strength of the absorption near the edge is uncertain. Where that absorption is strong, the index is uncertain too, even at long wavelengths. In a magnet one shift for all transitions is crude, and those within an ion's own shell, which colour many such crystals, are missing. With Pa, spin–orbit coupling could lower the edge by anything from almost nothing to about 1.2 eV, depending on which states form it. If p, d or f levels of Pa form a band edge, spin–orbit coupling mixes them, which can brighten a weak or forbidden transition, though not one that parity forbids, and can shrink the spread between polarisations. r²SCAN+rVV10 misplaces the f levels of Pa, so the transitions from or to them are unreliable.", "The remaining notes are on the crystal's structure and ground state.", "The ground state's moments on protactinium are the spins alone, without the orbital moments that spin–orbit coupling brings. The real moments on protactinium, and their order, may be quite different, or they may vanish."]}, "run_times": {"this_property": ["HSE06 single point with band energies, 2 runs (10 atoms, 3×3×3 k-mesh, bands at 5 k-points, spin-polarised): 1.7 to 2.1 min each on 16 vCPUs (AMD EPYC).", "PBEsol+U single point, 2 runs (10 atoms, 2×2×2 k-mesh, spin-polarised): 7 to 9 s each on 4 vCPUs (AMD EPYC).", "PBEsol+U search for the lowest filling of the orbitals (10 atoms, 2×2×2 k-mesh, spin-polarised, light settings): 16 s on 4 vCPUs (AMD EPYC).", "r²SCAN+rVV10 single point with independent-particle optics (10 atoms, 192 k-points, 72 empty bands, spin-polarised): 24 min on 4 vCPUs (AMD EPYC).", "r²SCAN+rVV10 single point with independent-particle optics (10 atoms, 192 k-points, 1 k-point for the optics, 40 empty bands, spin-polarised): 38 s on 16 vCPUs (AMD EPYC).", "Together these used 2.8 vCPU-hours."]}}